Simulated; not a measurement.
{"formula": "Sr8Al7", "space_group": "P2_13", "property": "surface energy and work function", "of": {"face": "(1 0 0)", "termination": "Sr, with Sr at 0.21 Å and 2 Sr at 0.70 Å beneath it as cut"}, "method": {"name": "r²SCAN on a slab", "program": "dft", "known_error": "In our r²SCAN tests on four faces of Fe and Ni, work functions were 0.25 to 1.0 eV too low, and Fe's mean surface energy matched measurement; other magnets' are untested."}, "notes": ["The slab was started in the crystal's magnetic order, and no other was tried at the face.", "The surface stress is rough: in our test on one face of a metal, it went from 0.8 to 1.9 N/m with the mesh and the thickness.", "The cut parts a slightly buckled plane of atoms, and a face that ends in the whole plane can have very different values.", "The cut breaks 13.5 Sr–Al (3.34 to 3.61 Å) and 13.5 Sr–Sr (4.08 to 4.26 Å) bonds per nm², for the two new faces together.", "The slab is bare and stoichiometric. A learned potential (PET-OMat) chose its cut and starting positions, from which r²SCAN relaxed it, with its middle held. A reconstruction may have been missed, and no other thickness was tried."], "caution": "The crystal's structure or ground state is in some doubt; see the notes after the results.", "structure": {"cell": {"a": 12.759}, "sites": [["Sr", "4a", 0.065, 0.065, 0.065], ["Sr", "4a", 0.4366, 0.4366, 0.4366], ["Sr", "12b", 0.0467, 0.7719, 0.6877], ["Sr", "12b", 0.051, 0.7554, 0.1919], ["Al", "4a", 0.8193, 0.8193, 0.8193], ["Al", "12b", 0.0004, 0.3314, 0.0629], ["Al", "12b", 0.0052, 0.3263, 0.5583]], "relaxed_in": "r²SCAN", "starting_structure": "a calculated one from the Materials Project", "slab": {"atoms": 60, "thickness_A": 12.8, "surface_cell": {"a": 12.76, "b": 12.76, "gamma": 90.0}}}, "values": {"surface_energy_J_per_m2": 0.59, "work_function_eV": 2.43, "tensile_surface_stress_averaged_over_directions_N_per_m": 0.4, "outer_atoms_move_out_from_slab_middle_A": {"Sr": -0.31}}, "ground_state": {"method": "r²SCAN", "program": "dft", "energy_above_hull_meV_per_atom": 0, "magnetic_order": "ferromagnetic", "kind_of_order_is_decided_in_this_method": false}, "notes_on_the_results": {"notes": ["The remaining notes are on the crystal's structure and ground state.", "The magnetic order is undecided, since a rougher run with opposed spins, which are slight within the atomic spheres, ended near or below parallel spins and wasn't followed up. DFT often gives a metal weak moments that the real one lacks, so this one's may not be real."]}, "run_times": {"this_property": ["The learned potential PET-OMat, first guess at the structure, which DFT may not use (60 atoms): 13 s on 4 vCPUs (AMD EPYC).", "The learned potential PET-OMat, screening and relaxations of candidate slabs, 6 runs: from 9 s (at most 96 atoms) to 4.7 min (at most 200 atoms, 6 faces) on 16 vCPUs, summing to 10 min.", "r²SCAN relaxation in a fixed cell, 3 runs (spin-polarised, cell with vacuum): from 4.2 min (120 atoms, 4 k-points, 4 steps) to 9.2 min (60 atoms, 9 k-points, 5 steps) on 16 vCPUs, summing to 19 min.", "r²SCAN relaxation in a fixed cell, 2 runs (120 atoms, 6 k-points, spin-polarised, cell with vacuum): 3.9 min (5 steps) and 9.8 min (6 steps) on 32 vCPUs.", "r²SCAN single point, 7 runs (spin-polarised): from 2.9 min (60 atoms, 25 k-points, cell with vacuum) to 31 min (120 atoms, 15 k-points, cell with vacuum) on 16 vCPUs, summing to 67 min.", "r²SCAN single point (120 atoms, 15 k-points, spin-polarised, cell with vacuum): 8.7 min on 32 vCPUs (Intel Xeon).", "Together these used 38 vCPU-hours.", "These runs were for 5 cuts of its faces together."]}}